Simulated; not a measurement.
{"formula": "MnB", "space_group": "Cmcm", "property": "surface energy and work function", "of": {"face": "(0 1 0)", "termination": "Mn, with B at 0.58 Å beneath it as cut"}, "method": {"name": "r²SCAN on a slab", "program": "dft", "known_error": "In our r²SCAN tests on four faces of Fe and Ni, work functions were 0.25 to 1.0 eV too low, and Fe's mean surface energy matched measurement; other magnets' are untested."}, "notes": ["The slab was started in the crystal's magnetic order, and no other was tried at the face.", "The surface stress is rough: in our test on one face of a metal, it went from 0.8 to 1.9 N/m with the mesh and the thickness.", "The moments are sizes, for each element's outermost atoms, however deep those lie. Each is within a sphere whose radius is about 0.4 of its atom's shortest bond, so a change in that bond at the face changes the value by that alone.", "The cut breaks 45.7 Mn–Mn (2.64 Å) and 22.8 Mn–B (2.19 Å) bonds per nm², for the two new faces together.", "The slab is bare and stoichiometric. A learned potential (PET-OMat) chose its cut and starting positions, from which r²SCAN relaxed it. A reconstruction may have been missed, and no other thickness was tried.", "The remaining notes are on the crystal's structure and ground state.", "r²SCAN can give a metal moments that are too large, or that the real one lacks, and can choose the wrong order."], "structure": {"cell": {"a": 2.972, "b": 7.625, "c": 2.945}, "sites": [["Mn", "4c", 0, 0.1441, 0.25], ["B", "4c", 0, 0.4316, 0.25]], "relaxed_in": "r²SCAN", "starting_structure": "a calculated one from the Materials Cloud three-dimensional crystals database, as copied in the data set Massive Atomic Diversity", "slab": {"atoms": 12, "thickness_A": 11.4, "surface_cell": {"a": 2.95, "b": 2.97, "gamma": 90.0}}}, "values": {"surface_energy_J_per_m2": 2.29, "work_function_eV": 3.66, "tensile_surface_stress_averaged_over_directions_N_per_m": 0.1, "outer_atoms_move_out_from_slab_middle_A": {"Mn": 0.1}, "moment_within_spheres_of_topmost_atoms_μB": {"Mn": 3.24}, "their_moment_within_spheres_in_the_crystal_μB": {"Mn": 2.16}}, "ground_state": {"method": "r²SCAN", "program": "dft", "energy_above_hull_meV_per_atom": 11, "magnetic_order": "ferromagnetic"}, "notes_on_the_results": {"notes": ["The remaining notes are on the crystal's structure and ground state.", "The crystal lies 11 meV per atom above another structure of this formula, a measured one (COD 4003013) in space group Pnma."]}, "run_times": {"this_property": ["The learned potential PET-OMat, first guess at the structure, which DFT may not use (4 atoms): 8 s on 4 vCPUs (Intel Xeon).", "The learned potential PET-OMat, screening and relaxations of candidate slabs, 3 runs (at most 96 atoms): from 19 s (1 face) to 85 s (13 faces) on 16 vCPUs (AMD EPYC), summing to 2.2 min.", "r²SCAN relaxation in a fixed cell, 3 runs (spin-polarised, cell with vacuum): from 15 s (12 atoms, 169 k-points, 5 steps) to 50 s (24 atoms, 81 k-points, 6 steps) on 16 vCPUs (AMD EPYC), summing to 86 s.", "r²SCAN single point, 6 runs (spin-polarised): from 10 s (4 atoms, 8,303 k-points) to 71 s (24 atoms, 182 k-points, cell with vacuum) on 16 vCPUs, summing to 2.9 min.", "Together these used 1.8 vCPU-hours.", "These runs were for 3 cuts of its faces together."]}}